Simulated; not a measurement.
{"formula": "InMoOF2", "space_group": "P4/mmm", "property": "barrier to an ion's migration", "of": {"ion": "In", "charge": 1, "mechanism": "interstitial", "path": "the easiest"}, "method": {"name": "a search for hops in the learned potential PET-OMat, which gave no path to be calculated in r²SCAN+U (U = 2.7 eV on Mo)", "program": "UPET 0.3.1 and ASE 3.30", "known_error": "For insulators' own interstitials we have compared only four barriers with measurements, and plain r²SCAN was 0.2 to 0.4 eV too low for F in three fluorites, and 0.06 for Ag in AgBr; none of those tests was on a magnet."}, "notes": ["Within one search, any second potential only recalculates the energies, with no atom moved, and its figures aren't given here.", "The remaining notes are on the crystal's structure and ground state.", "The gap in r²SCAN+U may be too narrow, but a U on Mo or W can also open a gap in a crystal that is really a metal.", "r²SCAN+U can choose the wrong magnetic order, or give one to a crystal that really has none."], "caution": "Some of these results are doubtful; see the notes after them.", "values": {"barrier_eV": null}, "structure": {"cell": {"a": 4.263, "c": 4.103}, "sites": [["In", "1a", 0, 0, 0], ["Mo", "1d", 0.5, 0.5, 0.5], ["O", "1c", 0.5, 0.5, 0], ["F", "2e", 0, 0.5, 0.5]], "relaxed_in": "r²SCAN+U (U = 2.7 eV on Mo)", "starting_structure": "a calculated one from the Alexandria database"}, "ground_state": {"method": "r²SCAN+U", "program": "dft", "energy_above_hull_meV_per_atom": 251, "magnetic_order": "antiferromagnetic"}, "notes_on_the_results": {"notes": ["No barrier is given, since the perfect crystal is unstable in the learned potential PET-OMat: relaxed from small random shifts, its atoms end up to 0.5 Å from their sites, and its energy falls by 50 meV per atom, which is too far for the search to follow hops between those sites. That rests on structures that the potential relaxed and DFT didn't.", "The remaining notes are on the crystal's structure and ground state.", "The lowest calculated mixture of competing phases rests on the fitted energy of Mo, with which that metal's compounds are usually off by 0.1 eV for each of its atoms, and seldom by over 0.3. Alloys and other metal-rich compounds of Mo are left out in r²SCAN+U, and one of them might lower the mixture."]}, "run_times": {"this_property": ["The learned potential PET-OMat, relaxations and nudged elastic bands for an interstitial's hops, unfinished (81 atoms): 36 s on 16 vCPUs (AMD EPYC)."]}}